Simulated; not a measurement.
{"formula": "CsMnPuCl6", "space_group": "P312", "property": "effective masses", "method": {"name": "r²SCAN+U+rVV10 without spin–orbit coupling or phonons, as the bare bands' conductivity masses, averaged over each edge's carriers at 300 K", "program": "The DFT code and BoltzTraP2 26.3.1"}, "notes": ["A carrier's mass is the harmonic mean over directions.", "The distance to the next band is the least at one k-point, among the states within 0.1 eV of the edge.", "The masses are averaged over magnetic domains.", "A density-of-states mass is that of one band with both spins which would hold as many carriers.", "The moments are held in their order, which a real crystal may have lost at 300 K. Another order, even of nearly the same energy, can halve or double a heavy mass.", "Values are capped at 50 mₑ. A heavier mass is only rough, and the interpolation's noise can make it far too light.", "These masses can depend strongly on the U, and with the same U two codes differed by a quarter in one of our tests. Real carriers in such a crystal may hop as small polarons, which are left out.", "In reality an actinide's 5f bands are much changed by spin–orbit coupling and by correlation, which are left out, so the figures for any edge that is made of them are only a rough guide.", "The remaining notes are on the crystal's structure and ground state.", "A partly filled 5f shell has several states in r²SCAN, and a calculation can end in one that is up to 0.1 eV per atom above the lowest, with another gap and another ranking of the magnetic orders.", "r²SCAN puts the filled 5f levels of plutonium too high and the empty ones too low, so the real gap may be much wider than r²SCAN's, as it was by 1.5 to 2 eV in our tests of three dioxides.", "With spin–orbit coupling a gap in r²SCAN+U+rVV10 is usually too narrow, so it needn't be nearer the real one than the gap without.", "r²SCAN+U+rVV10 can choose the wrong magnetic order, or give one to a crystal that really has none."], "caution": "Some of these results are doubtful; see the notes after them.", "structure": {"cell": {"a": 6.866, "c": 7.567}, "sites": [["Cs", "1a", 0, 0, 0], ["Mn", "1d", "1/3", "2/3", 0.5], ["Pu", "1f", "2/3", "1/3", 0.5], ["Cl", "6l", 0.0195, 0.3812, 0.6976]], "relaxed_in": "r²SCAN+U+rVV10 (U = 1.7 eV on Mn)", "starting_structure": "a calculated one from the Alexandria database"}, "values": {"electron_mass_mₑ": 40, "electron_masses_by_direction_mₑ": {"in the ab plane": 28, "along c": "over 50"}, "electron_density_of_states_mass_mₑ": 10, "effective_density_of_conduction_states_at_300_K_per_cm3": 8.4e+20, "conduction_bottom_at": "M", "distance_to_the_next_conduction_band_of_its_spin_eV": 0.0, "distance_to_the_conduction_bottom_of_the_other_spin_eV": 1.69, "hole_mass_mₑ": "over 50", "hole_masses_by_direction_mₑ": {"in the ab plane": "over 50", "along c": "over 50"}, "hole_density_of_states_mass_mₑ": 23, "effective_density_of_valence_states_at_300_K_per_cm3": 2.7e+21, "valence_top_at": "M", "distance_to_the_next_valence_band_of_its_spin_eV": 0.17, "distance_to_the_valence_top_of_the_other_spin_eV": 1.56}, "ground_state": {"method": "r²SCAN+U+rVV10", "program": "dft", "energy_above_hull_meV_per_atom": 70, "magnetic_order": "ferrimagnetic"}, "notes_on_the_results": {"notes": ["Electrons, whose edge lies at M: 27.6 mₑ in the ab plane and 450 along c, with a harmonic mean of 40.2. Their density-of-states mass, that of one band with both spins which would hold as many carriers as all their valleys do, is 10.4 mₑ. At the edge's own wavevector, the next band of its spin lies 0.10 eV higher. Among the states within 0.1 eV of the edge, that vertical distance falls to zero. The other spin's edge lies about 1.69 eV higher.", "The valence band comes within 0.02 eV of its top at M too.", "Holes, whose edge lies at M: 1000 mₑ in the ab plane and 6600 along c, with a harmonic mean of 1400. Their band comes within 0.02 eV of that edge at M, where the gap counts as direct. Their density-of-states mass, that of one band with both spins which would hold as many carriers as all their valleys do, is 22.6 mₑ. At the edge's own wavevector, the next band of its spin lies 0.22 eV lower. Among the states within 0.1 eV of the edge, that vertical distance falls to about 0.17 eV. The other spin's edge lies about 1.56 eV lower.", "HSE06 puts the valence top at Γ, so the holes' masses may differ from these.", "The gap of these bands, 1.09 eV, is well under HSE06's, 3.60, so their edges may be other states than the real ones, or have other shapes.", "The remaining notes are on the crystal's structure and ground state.", "The ground state's moments on plutonium are the spins alone, without the orbital moments that spin–orbit coupling brings. The real moments on plutonium, and their order, may be quite different, or they may vanish.", "A distortion to a lower symmetry shifts atoms by up to 0.03 Å, which is averaged out in the structure that is given."], "on_the_method": {"known_error": "We have no test on magnets or on bands as narrow as its electrons' and holes', whose masses depend strongly on the functional and the U, and whose real carriers often hop as small polarons."}}, "run_times": {"this_property": ["r²SCAN+U+rVV10 single point with band energies, 4 runs (9 atoms, 144 k-points, spin-polarised): from 2.0 min (bands at 55 k-points) to 2.7 min (bands at 320 k-points) on 16 vCPUs (Intel Xeon), summing to 9.2 min.", "BoltzTraP2, band interpolation and Boltzmann transport (9 atoms, 5 bands, 55 irreducible k-points): 4 s on 4 vCPUs (Intel Xeon).", "Together these used 2.5 vCPU-hours."]}}